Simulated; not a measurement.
{"reaction": "B(iPr)3 → B(iPr)2 + iPr", "what": "Loss of iPr from triisopropylborane as a radical, in the gas", "ligands": {"iPr": "isopropyl"}, "about": "Each species is calculated as one uncharged molecule in vacuum, in its lowest form found, whatever its form in a real solid, liquid or vapour. Molecules are chosen to fill series, and some have never been made.", "series": ["Loss of iPr from M(iPr)3 as a radical, in the gas", "Loss of X from BX3 as a radical, in the gas", "Loss of iPr from B(iPr)Z2 as a radical, in the gas"], "method": {"program": "The DFT code, in Gaussian basis sets, with all electrons and scalar relativity (X2C).", "structures": "Shapes, conformers and spins were searched with the learned potential OrbMol-v2. The lowest few of each spin were then relaxed in PBE0-D3(BJ), which also gave the harmonic vibrations. That used x2c-TZVPPall on C and H, and the energies' basis on other atoms.", "energies": "Single points on those structures, each with a search for lower electronic states, in x2c-TZVPPall (quadruple zeta from K on) with added diffuse functions, and with no counterpoise correction. Open shells are unrestricted, and so is a singlet where that lowers it. Each species has the spin that is lowest in ωB97M-V, which is the main method. ωB97M(2) is a double hybrid.", "CCSD(T)": "On restricted Hartree–Fock orbitals, in x2c-TZVPPall, plus MP2's change on going to x2c-QZVPPall with added diffuse functions. Hf to Hg instead have cc-pwCVTZ-PP and cc-pwCVQZ-PP, with core potentials. The valence is correlated, with any shells just under it, and the rest is frozen. It isn't extrapolated to a complete basis.", "thermal_terms": "An ideal gas at 1 bar, of rigid rotors with PBE0-D3(BJ)'s unscaled harmonic vibrations. The entropy of modes under about 100 cm⁻¹ is damped by Grimme's formula. Only one conformer counts, so entropies and free energies of floppy molecules are rough. All the methods share these terms, and the spin–orbit shift.", "charges_and_bond_orders": "Intrinsic charges and spin populations come from the DFT code's own form of intrinsic atomic orbitals, and bond orders are Wiberg–Mayer indices in similar orbitals.", "spin_orbit_coupling": "Only degenerate radicals' first-order lowering is counted, from their PBE0 orbitals, or for a free atom from the DFT code's built-in PBE atom."}, "check_against_measurements": "This reaction counts as unchecked, as the check had too few cases like it. On 36 measured main-group bond enthalpies (nearly all to H, halogens or alkyls, and none of them to Ga or In), ωB97M-V is off by a mean of 10 kJ/mol (3.1%), and passes the marks that were set beforehand.", "check_of_the_search": "Of 139 random reactions that were searched again, with 2.5 times the effort and other random starts, 0 of 263 species and 2 of 32 saddles came out over 4 kJ/mol lower. The largest fall in a barrier was 41 kJ/mol (13%). The reaction enthalpies moved by a mean of 0.1 kJ/mol (0.04%). That leaves out 1 whose repeat hadn't ended.", "products_less_reactants": {"enthalpy_at_298_K_kJ_per_mol": {"ωB97M-V": 407.8, "PBE0-D3(BJ)": 381.0, "r²SCAN-D4": 360.4, "ωB97M(2)": 406.9, "CCSD(T)": 402.6}, "agreement": "The 5 values agree on its sign. They span 47 kJ/mol, or 12% of ωB97M-V's.", "its_parts_kJ_per_mol": {"ωB97M-V electronic energy": 426.0, "spin–orbit shift": 0.0, "PBE0-D3(BJ) zero-point energy": -22.8, "heating to 298 K": 4.5}, "PBE0-D3(BJ)_entropy_at_298_K_J_per_mol_K": 219, "ωB97M-V_Gibbs_energy_at_1_bar_kJ_per_mol": {"298 K": 343, "500 K": 298, "700 K": 253}, "D3(BJ)_dispersion's_part_of_PBE0's_value_kJ_per_mol": 22.0}, "the_broken_bond_in_PBE0-D3(BJ)": {"ligand": "iPr", "distances_Å": {"B–C": 1.58}, "bond_order": 0.97, "relaxed_force_constant_N_per_m": 348, "ligand's_intrinsic_charge_e": -0.13, "ligand's_Bader_charge_e": -0.65, "electronic_energy_to_part_the_unrelaxed_fragments_kJ_per_mol": 450, "their_relaxation_afterwards_kJ_per_mol": {"the rest": -10, "the ligand": -41}}, "ceilings_on_the_rate": {"method": "A rough ceiling, as no path was searched: the equilibrium constant, times the rate at which the two products would rejoin if every collision of hard spheres 5 Å across did so, and at most kT/h. A barrier to rejoining, a change of spin or the need to line up makes the real rate lower, perhaps by powers of ten. It's the forward rate alone, in the high-pressure limit, so a small molecule at a reactor's pressure can be far slower, and a surface far faster. The rates aren't checked against measurements, and an error of 10 kJ/mol changes one 8-fold at 300 °C. The methods share their entropies, whose error can be tenfold too, and isn't in the spread.", "200 °C": {"log10_of_the_rate_per_s": {"ωB97M-V": -23.7, "PBE0-D3(BJ)": -20.7, "r²SCAN-D4": -18.4, "ωB97M(2)": -23.6, "CCSD(T)": -23.1}, "spread_across_methods_in_powers_of_ten": 5.2, "in_ωB97M-V": {"set_by": "the products' parting", "ΔH_kJ_per_mol": 408, "log10_of_the_prefactor_of_exp(−ΔH/RT)_per_s": 21.4}}, "300 °C": {"log10_of_the_rate_per_s": {"ωB97M-V": -15.8, "PBE0-D3(BJ)": -13.4, "r²SCAN-D4": -11.5, "ωB97M(2)": -15.8, "CCSD(T)": -15.4}, "spread_across_methods_in_powers_of_ten": 4.3, "in_ωB97M-V": {"set_by": "the products' parting", "ΔH_kJ_per_mol": 408, "log10_of_the_prefactor_of_exp(−ΔH/RT)_per_s": 21.3}}, "400 °C": {"log10_of_the_rate_per_s": {"ωB97M-V": -10.3, "PBE0-D3(BJ)": -8.3, "r²SCAN-D4": -6.7, "ωB97M(2)": -10.3, "CCSD(T)": -9.9}, "spread_across_methods_in_powers_of_ten": 3.7, "in_ωB97M-V": {"set_by": "the products' parting", "ΔH_kJ_per_mol": 407, "log10_of_the_prefactor_of_exp(−ΔH/RT)_per_s": 21.2}}}, "species": [{"species": "B(iPr)3", "name": "triisopropylborane", "formula": "C9H21B", "spin": "singlet", "starts_relaxed": {"by the learned potential": 32, "by DFT, until clearly higher": 2}, "in_PBE0-D3(BJ)": {"bonds_to_the_centre": [{"ligand": "iPr", "count": 3, "distances_Å": {"B–C": 1.58}, "bond_order": 0.97, "relaxed_force_constant_N_per_m": 348, "ligand's_intrinsic_charge_e": -0.13}], "angles_degrees": {"C–B–C": [120]}, "centre's_charge_e": {"intrinsic": 0.37, "Bader": 1.96}, "dipole_moment_D": 0.0, "highest_filled_level_eV": -7.51, "orbital_gap_eV": 7.05, "zero_point_energy_kJ_per_mol": 749.3, "entropy_at_298_K_J_per_mol_K": 473, "strongest_harmonic_infrared_bands_[cm⁻¹,km/mol]": [[968, 112], [1352, 80], [3029, 261], [3097, 172], [3110, 196]], "atoms_Å": "B 0.000 0.000 0.000; C -0.529 -0.637 2.415; C -0.109 0.509 1.492; C -1.112 1.661 1.585; H -1.498 -1.049 2.121; H -0.620 -0.290 3.448; H 0.195 -1.456 2.406; H 0.860 0.882 1.843; H -0.813 2.515 0.971; H -2.107 1.349 1.255; H -1.204 2.013 2.616; C -1.028 -2.040 -1.139; C -1.273 -0.586 -0.730; C -1.615 0.262 -1.958; H -1.900 -2.449 -1.657; H -0.828 -2.680 -0.276; H -0.176 -2.123 -1.818; H -2.141 -0.569 -0.061; H -0.788 0.279 -2.672; H -1.842 1.297 -1.690; H -2.488 -0.143 -2.477; C 1.835 1.540 -0.873; C 1.380 0.083 -0.764; C 2.441 -0.752 -0.042; H 1.118 2.152 -1.427; H 2.796 1.609 -1.391; H 1.962 1.992 0.114; H 1.281 -0.312 -1.781; H 3.403 -0.688 -0.558; H 2.165 -1.808 0.009; H 2.594 -0.400 0.982"}}, {"species": "B(iPr)2", "name": "diisopropylboron", "formula": "C6H14B", "spin": "doublet", "⟨S²⟩_in_ωB97M-V": 0.751, "starts_relaxed": {"by the learned potential": 32, "by DFT, until clearly higher": 3}, "in_PBE0-D3(BJ)": {"bonds_to_the_centre": [{"ligand": "iPr", "count": 2, "distances_Å": {"B–C": 1.552}, "bond_order": 1.03, "relaxed_force_constant_N_per_m": 361, "ligand's_intrinsic_charge_e": -0.11}], "angles_degrees": {"C–B–C": [129]}, "centre's_charge_e": {"intrinsic": 0.22, "Bader": 1.36}, "centre's_intrinsic_spin_population": 0.91, "dipole_moment_D": 1.14, "highest_filled_level_eV": -4.94, "orbital_gap_eV": 3.97, "zero_point_energy_kJ_per_mol": 495.4, "entropy_at_298_K_J_per_mol_K": 405, "strongest_harmonic_infrared_bands_[cm⁻¹,km/mol]": [[1031, 43], [2971, 58], [3034, 131], [3106, 81], [3117, 100]], "atoms_Å": "B 0.000 0.000 0.000; C -1.343 0.470 2.187; C -1.329 0.450 0.663; C -1.594 1.857 0.095; H -2.302 0.834 2.567; H -0.557 1.125 2.569; H -1.172 -0.524 2.603; H -2.142 -0.202 0.305; H -2.545 2.238 0.476; H -0.811 2.556 0.400; H -1.645 1.862 -0.996; C 0.120 -2.223 -1.022; C 0.224 -0.723 -1.355; C 1.536 -0.417 -2.066; H 0.220 -2.815 -1.936; H 0.918 -2.530 -0.341; H -0.836 -2.482 -0.560; H -0.614 -0.481 -2.028; H 1.628 -0.995 -2.990; H 1.617 0.641 -2.323; H 2.387 -0.665 -1.426"}}, {"species": "iPr", "name": "isopropyl radical", "formula": "C3H7", "smiles": "C[CH]C", "spin": "doublet", "⟨S²⟩_in_ωB97M-V": 0.754}], "run_times": ["search over shapes, conformers and spins, with the learned potential OrbMol-v2, 3 runs (10 to 31 atoms): 12 to 154 s each on 4 vCPUs (AMD EPYC, Intel Xeon).", "PBE0-D3(BJ) relaxations and vibrations, in the DFT code (31 atoms): 116 s on 16 vCPUs (AMD EPYC).", "single points in four functionals, with PBE0's charges and bond orders, in the DFT code (31 atoms): 129 s on 16 vCPUs (AMD EPYC).", "PBE0-D3(BJ) relaxations and vibrations, in the DFT code (21 atoms): 254 s on 8 vCPUs (AMD EPYC).", "single points in four functionals, with PBE0's charges and bond orders, in the DFT code (21 atoms): 119 s on 8 vCPUs (AMD EPYC).", "PBE0-D3(BJ) relaxations and vibrations, in the DFT code (10 atoms): 15 s on 4 vCPUs (AMD EPYC).", "single points in four functionals, with PBE0's charges and bond orders, in the DFT code (10 atoms): 28 s on 4 vCPUs (AMD EPYC).", "CCSD(T) in a triple-zeta basis, and MP2 in a quadruple-zeta one, in the DFT code (31 atoms): 35 s on one H200.", "CCSD(T) in a triple-zeta basis, and MP2 in a quadruple-zeta one, in the DFT code, in which at least one calculation stopped for want of memory (21 atoms): 170 s on 16 vCPUs (AMD EPYC).", "CCSD(T) in a triple-zeta basis, and MP2 in a quadruple-zeta one, in the DFT code (21 atoms): 792 s on 32 vCPUs (AMD EPYC).", "CCSD(T) in a triple-zeta basis, and MP2 in a quadruple-zeta one, in the DFT code (10 atoms): 24 s on 8 vCPUs (AMD EPYC).", "PBE0-D3(BJ) single points of the two unrelaxed fragments, in the DFT code (21 atoms): 6 s on 8 vCPUs (AMD EPYC)."]}